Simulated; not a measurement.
{"formula": "Ni2SiO4", "space_group": "Fd-3m", "property": "relaxed structure and ground state", "method": {"name": "RPBE", "program": "dft", "in_general": "The crystal is relaxed with density functional theory in a plane-wave PAW code, using RPBE, a GGA functional, with spin. DFT starts from a learned potential's guess (PET-MAD or PET-OMat) where that lies near the starting structure, and from the starting structure too where the guess goes far. A few collinear magnetic orders are tried wherever a moment survives, and the relaxation keeps the starting symmetry unless such an order lowers it. All this is at 0 K, for perfectly ordered crystals, without zero-point energy, spin–orbit coupling, a Hubbard U or long-range dispersion forces."}, "values": {"volume_Å3_per_atom": 9.85, "density_g_per_cm3": 5.04, "formation_energy_eV_per_atom": -1.357, "band_gap_eV": 1.34, "least_direct_gap_eV": 1.39, "magnetic_order": "antiferromagnetic", "net_spin_moment_μB_per_formula_unit": 0.0, "largest_atomic_spin_moment_μB": 1.58}, "structure": {"origin_choice": 2, "cell": {"a": 8.201}, "sites": [["Ni", "16c", 0, 0, 0], ["Si", "8b", 0.375, 0.375, 0.375], ["O", "32e", 0.2566, 0.2566, 0.2566]], "relaxed_in": "RPBE", "starting_structure": "a measured one from the Crystallography Open Database", "before_relaxation": {"space_group": "Fd-3m", "origin_choice": 2, "cell": {"a": 8.045}, "sites": [["Ni", "16c", 0, 0, 0], ["Si", "8b", 0.375, 0.375, 0.375], ["O", "32e", 0.2561, 0.2561, 0.2561]]}}, "measured": ["Measured at 293 K: a = 8.045 Å (Yamanaka, Physics and Chemistry of Minerals, 1986; COD 9005817). That crystal was made under high pressure. The relaxed volume is 5.9% larger. In the measured cell, the relaxed fractional coordinates put every atom within 0.01 Å of its measured place."], "notes_on_the_results": {"notes": ["Relaxed Ni₂SiO₄: space group Fd-3m, 14 atoms in the primitive cell, 9.85 Å³ per atom, 5.04 g/cm³", "Neighbours: Ni has 6 O at 2.11 Å [NiO₆ octahedron]. Si has 4 O at 1.68 Å [SiO₄ tetrahedron]. O has 1 Si at 1.68 Å and 3 Ni at 2.11 Å. The shortest Ni–Ni distance is 2.90 Å, Ni–Si 3.40 Å and Si–Si 3.55 Å.", "Formation energy: −1.357 eV per atom, from ferromagnetic fcc Ni (space group Fm-3m), Si (space group Fd-3m) and O₂ molecules.", "Magnetism: antiferromagnetic, with no net moment. Spins are opposed in 1/3 of the Ni–Ni pairs at 2.90 Å. The spins form (100) layers 2.1 Å apart, two up and two down. The moments within atomic spheres, whose radii are about 0.4 of each atom's shortest bond and so grow with it, are Ni ±1.58; O ±0.14 and ±0.05 μB.", "This is the lowest state found from six collinear starts. On the structure relaxed from parallel spins, rougher runs with fewer k-points give the states these energies in meV per Ni, by the share of Ni–Ni pairs that are opposed: this order (1/3 at 2.90 Å and 2/3 at 5.02 Å), −9.2; 2/3 at 2.90 Å and 1/3 at 5.02 Å, −3.2; parallel, 0; half at 2.90 Å and half at 5.02 Å, +11.1. With each relaxed and with the full k-points, this state lies 9.3 meV per Ni below parallel spins. The list leaves out further states, from +14.8 up.", "Band gap (RPBE): 1.34 eV, indirect. The least direct gap is 1.39 eV. That is in the zone of the magnetic cell, which is twice as large as the crystal's primitive cell and folds its bands."]}, "run_times": {"this_calculation": ["RPBE single point, 9 runs: from 3 s (14 atoms, 4×4×4 k-mesh, light settings) to 8 s (28 atoms, 32 k-points, spin-polarised, light settings) on 4 vCPUs (AMD EPYC), summing to 47 s.", "RPBE single point (28 atoms, 216 k-points, spin-polarised): 13 s on 16 vCPUs (AMD EPYC).", "RPBE relaxation (14 atoms, 4×4×4 k-mesh, spin-polarised, 5 steps): 6 s on 4 vCPUs (AMD EPYC).", "RPBE relaxation (28 atoms, 216 k-points, spin-polarised, 5 steps): 21 s on 16 vCPUs (AMD EPYC).", "RPBE single point with band energies, 2 runs (28 atoms, 216 k-points, spin-polarised): 24 s (bands at 28 k-points) and 31 s (bands at 65 k-points) on 16 vCPUs (AMD EPYC).", "Together these used 27 vCPU-minutes."]}}